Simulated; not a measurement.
{"formula": "Ru2HfSn", "space_group": "P4/mmm", "property": "Mössbauer parameters", "of": {"nucleus": "119Sn"}, "method": {"name": "r²SCAN", "program": "dft", "known_error": "In our tests its isomer shifts missed 27 measured ones by 0.12 mm/s on average, and its splittings were typically a quarter off, and too large for tin(II)."}, "notes": ["The parameters are for atoms at rest. Velocities are for the γ ray of 23.87 keV. The splitting has the sign of eQVzz, for the excited level's tabulated quadrupole moment Q of −132 mb (Stone, IAEA, INDC(NDS)-0833, 2021).", "The isomer shift is against CaSnO₃ or SnO₂, from the density at the nucleus by a straight line that is fitted to the measured shifts of 27 sites. How well it ranks similar crystals hasn't been tested.", "Spin–orbit coupling is left out, which can move the gradients at and beside Hf and Sn. In our tests it moved some heavy elements' by next to nothing, and Bi's in Bi₂Se₃ by over half."], "values": {"sites": {"Sn": {"isomer_shift_mm_per_s": 1.16, "quadrupole_splitting_mm_per_s": -0.71, "Vzz_1e21_V_per_m2": 8.53, "asymmetry": 0, "Vzz_axis": "along c"}}}, "structure": {"cell": {"a": 4.474, "c": 3.284}, "sites": [["Ru", "2e", 0, 0.5, 0.5], ["Hf", "1a", 0, 0, 0], ["Sn", "1c", 0.5, 0.5, 0]], "relaxed_in": "r²SCAN", "starting_structure": "a calculated one from the Open Quantum Materials Database"}, "ground_state": {"method": "r²SCAN", "program": "dft", "energy_above_hull_meV_per_atom": 67, "magnetic_order": "none"}, "notes_on_the_results": {"notes": ["By Löwdin's projections, Sn's valence shell holds 1.17 s and 2.78 p electrons, of which the p orbital along the axis of Vzz holds 0.82 electrons, and the two across it 0.98 each on average. These counts move charge from anions to cations, so they compare only between sites with like neighbours, and to about 0.03 electron. In our tests an imbalance of under 0.2 electron followed the gradient poorly. In a few test crystals an s electron was worth about +3.6 mm/s of shift, and a p electron −0.4.", "The remaining notes are on the crystal's structure and ground state.", "The crystal lies 67 meV per atom above another structure of this formula, one from the Materials Project in space group Fm-3m."]}, "run_times": {"this_property": ["r²SCAN single point with electric field gradients (4 atoms, 14,904 k-points): 17 s on 16 vCPUs (AMD EPYC).", "r²SCAN single point with electric field gradients (4 atoms, 5,746 k-points): 34 s on 4 vCPUs (Intel Xeon).", "r²SCAN single point (4 atoms, 3,146 k-points): 29 s on 4 vCPUs (Intel Xeon).", "Together these used 8.7 vCPU-minutes."]}}